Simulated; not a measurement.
{"formula": "La6IrO12", "space_group": "R-3", "property": "phonon spectrum", "method": {"name": "harmonic phonons by finite displacements in r²SCAN", "program": "The DFT code for the forces and phonopy 4.13 for the interpolation, with our own scripts for the force constants and sums", "known_error": "In our tests of r²SCAN on magnetic insulators, mostly with a U, the highest optical frequency at Γ, without any longitudinal shift, was typically 1% from the measured one and at worst 35% (17 crystals), and the entropy, which lacks the spins' part, up to 22% too low (4)."}, "notes": ["The force constants are from frozen waves at 8 distinct wavevectors, on a superlattice that is at least 13 Å across.", "Its magnetic state has less symmetry than its space group, as has any distortion that comes with it, which can split modes, and where it makes two kinds of one named point, the softer is listed.", "The LO–TO splitting is from Born charges and ε∞ found by perturbation theory with PBEsol+U, on the crystal as relaxed in PBEsol+U, with a U of 2.5 eV on Ir, so the longitudinal modes and the highest frequency are less sure than the rest.", "The sums over the modes are given whether or not the crystal survives to each temperature, and leave out anharmonicity, thermal expansion and the spins' part.", "An instability between the calculated wavevectors could be missed, as could a weak one to a uniform strain.", "The Debye temperature is that of a Debye spectrum with the same mean frequency, and can lie far from the usual one, which rests on the sound waves.", "The dispersion's lines are in the reciprocal axes of the conventional cell, and run from Γ up to the wave that doubles the primitive cell. A point with * is interpolated, which is least sure for the lowest branches, and can make a real mode imaginary. At ζ = 0 the longitudinal modes have their shift for that direction. The moments make some equivalent directions unlike. Each line is only one of those, and its indices don't say which.", "Wavevectors q are in the reciprocal axes of the conventional cell. After ≡ comes the shortest equivalent one.", "The values leave out spin–orbit coupling.", "The remaining notes are on the crystal's structure and ground state.", "With spin–orbit coupling a gap in r²SCAN is usually too narrow, so it needn't be nearer the real one than the gap without.", "The magnetic orders were compared without spin–orbit coupling, which is strong on Ir, and can change which is lowest.", "r²SCAN can choose the wrong magnetic order, or give one to a crystal that really has none."], "caution": "The crystal's structure or ground state is in some doubt; see the notes after the results.", "values": {"has_imaginary_modes": false, "highest_frequency_cm-1": 675, "optical_frequencies_at_gamma_cm-1": [84, 84, 96, 106, 110, 110, 118, 119, 122, 122, 126, 130, 167, 172, 172, 175, 175, 189, 198, 214, 214, 246, 246, 269, 284, 284, 286, 290, 290, 298, 308, 308, 316, 316, 340, 348, 360, 360, 363, 365, 369, 369, 406, 439, 484, 484, 484, 484, 525, 527, 527, 566, 566, 673], "frequencies_at_zone_boundary_cm-1": {"q = (1/2, 0, 1/2)": [61, 63, 67, 69, 81, 91, 94, 111, 115, 116, 120, 122, 126, 131, 134, 142, 167, 175, 176, 180, 183, 197, 210, 213, 246, 256, 266, 273, 277, 282, 285, 288, 299, 318, 322, 327, 335, 350, 353, 357, 364, 366, 369, 390, 413, 420, 450, 470, 477, 497, 503, 525, 547, 550, 571, 614, 671], "q = (0, 1/2, 1)": [64, 69, 75, 85, 89, 94, 99, 103, 107, 116, 118, 124, 125, 130, 133, 145, 152, 172, 174, 178, 184, 192, 208, 211, 250, 260, 265, 269, 277, 277, 286, 295, 304, 314, 319, 327, 341, 348, 348, 349, 359, 366, 380, 382, 413, 429, 459, 465, 466, 482, 508, 546, 546, 556, 567, 625, 671], "q = (0, 0, 3/2) ≡ (0, 1, 1/2)": [76, 76, 92, 92, 94, 100, 100, 106, 110, 114, 114, 117, 117, 118, 133, 133, 145, 169, 169, 177, 184, 201, 206, 206, 246, 246, 264, 264, 279, 283, 289, 289, 307, 319, 319, 329, 339, 350, 350, 353, 355, 355, 372, 372, 440, 454, 457, 457, 466, 466, 483, 546, 560, 560, 605, 605, 669]}, "dispersion_cm-1": {"(ζ, 0, 0)": {"ζ = 0": [0, 0, 0, 84, 84, 96, 106, 110, 112, 118, 119, 122, 126, 130, 142, 167, 172, 175, 175, 176, 189, 198, 214, 214, 246, 247, 269, 284, 284, 286, 290, 297, 300, 308, 308, 316, 340, 348, 356, 360, 363, 365, 369, 369, 406, 435, 439, 484, 484, 484, 505, 525, 527, 566, 566, 600, 673], "ζ = 3/4*": [66, 69, 78, 82, 86, 90, 98, 102, 111, 113, 120, 121, 125, 128, 139, 148, 156, 164, 172, 176, 185, 196, 205, 213, 254, 260, 263, 272, 277, 278, 282, 293, 307, 314, 321, 330, 338, 344, 346, 356, 359, 363, 373, 387, 407, 433, 453, 463, 473, 480, 508, 541, 547, 554, 586, 614, 672], "ζ = 3/2": [64, 69, 75, 85, 89, 94, 99, 103, 107, 116, 118, 124, 125, 130, 133, 145, 152, 172, 174, 178, 184, 192, 208, 211, 250, 260, 265, 269, 277, 277, 286, 295, 304, 314, 319, 327, 341, 348, 348, 349, 359, 366, 380, 382, 413, 429, 459, 465, 466, 482, 508, 546, 546, 556, 567, 625, 671]}, "(ζ, ζ, 0)": {"ζ = 0": [0, 0, 0, 84, 84, 96, 106, 110, 112, 118, 119, 122, 126, 130, 142, 167, 172, 175, 175, 176, 189, 198, 214, 214, 246, 247, 269, 284, 284, 286, 290, 297, 300, 308, 308, 316, 340, 348, 356, 360, 363, 365, 369, 369, 406, 435, 439, 484, 484, 484, 505, 525, 527, 566, 566, 600, 673], "ζ = 1/3*": [52, 57, 79, 82, 89, 96, 101, 102, 106, 112, 117, 121, 126, 131, 136, 148, 154, 173, 177, 180, 186, 194, 203, 218, 251, 259, 264, 269, 270, 282, 286, 291, 304, 309, 326, 329, 335, 347, 350, 356, 360, 364, 370, 398, 406, 424, 452, 467, 472, 483, 509, 536, 546, 557, 569, 617, 674], "ζ = 1/2": [64, 69, 75, 85, 89, 94, 99, 103, 107, 116, 118, 124, 125, 130, 133, 145, 152, 172, 174, 178, 184, 192, 208, 211, 250, 260, 265, 269, 277, 277, 286, 295, 304, 314, 319, 327, 341, 348, 348, 349, 359, 366, 380, 382, 413, 429, 459, 465, 466, 482, 508, 546, 546, 556, 567, 625, 671]}, "(0, 0, ζ)": {"ζ = 0": [0, 0, 0, 84, 84, 96, 106, 110, 110, 118, 119, 122, 122, 126, 141, 167, 172, 172, 175, 175, 189, 198, 214, 214, 246, 246, 284, 284, 286, 290, 290, 295, 308, 308, 316, 316, 335, 348, 351, 360, 360, 365, 369, 369, 381, 439, 481, 483, 484, 484, 484, 527, 527, 566, 566, 580, 673], "ζ = 3/4*": [61, 61, 81, 81, 84, 87, 92, 93, 114, 114, 119, 127, 127, 134, 142, 153, 161, 161, 175, 175, 184, 201, 206, 206, 260, 260, 267, 267, 276, 288, 288, 295, 315, 315, 326, 329, 336, 336, 348, 362, 362, 367, 378, 378, 386, 438, 458, 458, 484, 485, 502, 539, 539, 560, 596, 596, 669], "ζ = 3/2": [76, 76, 92, 92, 94, 100, 100, 106, 110, 114, 114, 117, 117, 118, 133, 133, 145, 169, 169, 177, 184, 201, 206, 206, 246, 246, 264, 264, 279, 283, 289, 289, 307, 319, 319, 329, 339, 350, 350, 353, 355, 355, 372, 372, 440, 454, 457, 457, 466, 466, 483, 546, 560, 560, 605, 605, 669]}}, "density_of_states": {"bin_width_cm-1": 40, "percent_of_modes": [0, 5, 14, 10, 9, 4, 9, 9, 11, 6, 3, 6, 3, 5, 2, 2, 2]}, "mean_frequency_cm-1": 284, "mean_frequency_by_element_cm-1": {"La": 138, "Ir": 188, "O": 365}, "debye_temperature_of_the_mean_frequency_K": 544, "widest_gap_cm-1": 43, "branch_groups": [{"branches": 24, "range_cm-1": [0, 219], "kinetic_energy_percent": {"La": 71, "O": 20}}, {"branches": 27, "range_cm-1": [245, 511], "kinetic_energy_percent": {"O": 94}}, {"branches": 5, "range_cm-1": [523, 625], "kinetic_energy_percent": {"O": 95}}, {"branches": 1, "range_cm-1": [668, 675], "kinetic_energy_percent": {"O": 100}}], "zero_point_energy_meV_per_atom": 52.8, "vibrational_free_energy_meV_per_atom": {"50 K": 52, "100 K": 50, "200 K": 38, "298 K": 18, "600 K": -85, "1000 K": -277}, "vibrational_entropy_J_per_K_mol_atoms": {"50 K": 2.0, "100 K": 6.7, "200 K": 16.3, "298 K": 24.0, "600 K": 39.8, "1000 K": 52.2}, "isochoric_heat_capacity_J_per_K_mol_atoms": {"50 K": 4.2, "100 K": 10.1, "200 K": 17.5, "298 K": 20.8, "600 K": 23.8, "1000 K": 24.5}, "isochoric_specific_heat_at_298_K_J_per_g_K": 0.325, "mean_on_site_force_constant_N_per_m": {"La": 195, "Ir": 626, "O": 142}, "rms_displacement_along_one_axis_at_298_K_Å": {"La": 0.073, "Ir": 0.06, "O": 0.089}, "rms_displacement_along_one_axis_at_0_K_Å": {"La": 0.033, "Ir": 0.027, "O": 0.059}, "rms_displacement_by_axis_at_298_K_Å": {"La": {"c": 0.071, "perpendicular to c": 0.073}, "Ir": {"c": 0.058, "perpendicular to c": 0.061}, "O": {"c": 0.087, "perpendicular to c": 0.09}}}, "structure": {"cell": {"a": 10.308, "c": 9.927}, "sites": [["La", "18f", 0.0478, 0.2557, 0.6489], ["Ir", "3a", 0, 0, 0], ["O", "18f", 0.0375, 0.228, 0.405], ["O", "18f", 0.0421, 0.1772, 0.8941]], "relaxed_in": "r²SCAN", "starting_structure": "a calculated one from the Alexandria database"}, "ground_state": {"method": "r²SCAN", "program": "dft", "energy_above_hull_meV_per_atom": 0, "magnetic_order": "antiferromagnetic"}, "notes_on_the_results": {"notes": ["The optical frequencies at Γ are without the shift of the longitudinal modes, which takes none above the highest.", "The zone's boundary is listed only where a wave doubles the cell. The softest mode there has 64% of its kinetic energy on La, 24% on Ir and 12% on O, and moves the atoms mostly perpendicular to c. La moves furthest.", "The forces are those of its calculated antiferromagnetic order at 0 K.", "The remaining notes are on the crystal's structure and ground state.", "The ground state's band edges weren't searched for again with spin–orbit coupling, so its gap with that may be too wide.", "Without a U, the gap in r²SCAN of a compound with moments on an open d shell can be several times too narrow."]}, "run_times": {"this_property": ["r²SCAN single point, 271 runs (spin-polarised): from 66 s (38 atoms, 64 k-points) to 8.8 min (76 atoms, 32 k-points) on 16 vCPUs, summing to 12 h.", "PBEsol+U single point, 3 runs (38 atoms, spin-polarised): from 52 s (18 k-points) to 3.5 min (72 k-points) on 4 vCPUs (Intel Xeon), summing to 7.0 min.", "PBEsol+U relaxation (38 atoms, 18 k-points, spin-polarised, 6 steps): 66 s on 4 vCPUs (Intel Xeon 6975P-C).", "PBEsol+U relaxation (38 atoms, 36 k-points, spin-polarised, 2 steps): 4 s on one H100 GPU.", "PBEsol+U single point with band energies, 2 runs (38 atoms, 72 k-points, spin-polarised): 5 s (bands at 46 k-points) and 7 s (bands at 158 k-points) on one H100 GPU.", "PBEsol+U DFPT permittivity and Born charges with their ground state (38 atoms, 40 k-points, 96-point k-mesh for the field's response in a reduced basis, spin-polarised): 15 min on 32 vCPUs (Intel Xeon).", "phonopy, phonon spectrum and thermal properties from given force constants (19 atoms): 7 s on 4 vCPUs (AMD EPYC).", "phonopy, phonon density of states from given force constants (19 atoms): 3 s on 4 vCPUs (AMD EPYC).", "phonopy, phonon dispersion from given force constants (19 atoms): 2 s on 4 vCPUs (AMD EPYC).", "Together these used 200 vCPU-hours and 15 s of an H100."]}}